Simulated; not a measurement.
{"formula": "Cs2Fe2P3O8F7", "space_group": "Aea2", "property": "effective masses", "method": {"name": "r²SCAN+U without spin–orbit coupling or phonons, as the bare bands' conductivity masses, averaged over each edge's carriers at 300 K", "program": "The DFT code and BoltzTraP2 26.3.1"}, "notes": ["A carrier's mass is the harmonic mean over directions.", "The distance to the next band is the least at one k-point, among the states within 0.1 eV of the edge.", "The moments are held in their order, which a real crystal may have lost at 300 K. Another order, even of nearly the same energy, can halve or double a heavy mass.", "Values are capped at 50 mₑ. A heavier mass is only rough, and the interpolation's noise can make it far too light.", "These masses can depend strongly on the U, and with the same U two codes differed by a quarter in one of our tests. Real carriers in such a crystal may hop as small polarons, which are left out.", "Coordinates of k are in the reciprocal axes of the conventional cell.", "The remaining notes are on the crystal's structure and ground state.", "In our tests on oxides, the gap in r²SCAN with a U missed measured ones by 0.5 eV on average, and was about as often too wide as too narrow.", "r²SCAN+U can choose the wrong magnetic order, or give one to a crystal that really has none."], "caution": "Some of these results are doubtful; see the notes after them.", "structure": {"cell": {"a": 11.786, "b": 8.37, "c": 14.15}, "sites": [["Cs", "8b", 0.161, 0.1309, 0], ["Fe", "8b", 0.0653, 0.2856, 0.3115], ["P", "4a", 0, 0, 0.626], ["P", "8b", 0.1704, 0.421, 0.7686], ["O", "8b", 0.0191, 0.3468, 0.1755], ["O", "8b", 0.0892, 0.3146, 0.822], ["O", "8b", 0.1316, 0.0918, 0.2559], ["O", "8b", 0.2098, 0.4103, 0.3049], ["F", "4a", 0, 0, 0.8483], ["F", "8b", 0.0907, 0.2601, 0.441], ["F", "8b", 0.0994, 0.0178, 0.5551], ["F", "8b", 0.1758, 0.356, 0.6637]], "relaxed_in": "r²SCAN+U (U = 2.5 eV on Fe)", "starting_structure": "a calculated one from the Materials Project"}, "values": {"electron_mass_mₑ": "over 50", "electron_masses_by_direction_mₑ": {"along b": 21, "along c": "over 50", "along a": "over 50"}, "electron_density_of_states_mass_mₑ": 18, "effective_density_of_conduction_states_at_300_K_per_cm3": 2e+21, "conduction_bottom_at": "zone-boundary point k = (0.5, 0, 1)", "distance_to_the_next_conduction_band_of_its_spin_eV": 0.0, "hole_mass_mₑ": 11, "hole_masses_by_direction_mₑ": {"along b": 3.7, "along a": "over 50", "along c": "over 50"}, "hole_density_of_states_mass_mₑ": 9.9, "effective_density_of_valence_states_at_300_K_per_cm3": 7.8e+20, "valence_top_at": "zone-boundary point k = (0.5, 0, 0)", "distance_to_the_next_valence_band_of_its_spin_eV": 0.03}, "ground_state": {"method": "r²SCAN+U", "program": "dft", "energy_above_hull_meV_per_atom": 10, "magnetic_order": "antiferromagnetic"}, "notes_on_the_results": {"notes": ["Electrons, whose edge lies at the zone-boundary point k = (0.5, 0, 1): 21.1 mₑ along b, over 1900 along c and over 1900 along a, with a harmonic mean of 62. Their density-of-states mass, with all bands and valleys, is 18.3 mₑ. At the edge's own wavevector, the next band of its spin lies 0.07 eV higher. Among the states within 0.1 eV of the edge, that vertical distance falls to zero.", "The valence band comes within 0.02 eV of its top at the zone-boundary point k = (0.5, 0, 1) too.", "Holes, whose edge lies at the zone-boundary point k = (0.5, 0, 0): 3.74 mₑ along b, 65 along a and 3400 along c, with a harmonic mean of 10.6. Their band comes within 0.02 eV of that edge at the zone-boundary point k = (0.5, 0, 1), where the gap counts as direct. Their density-of-states mass, with all bands and valleys, is 9.90 mₑ. At the edge's own wavevector, the next band of its spin lies 0.16 eV lower. Among the states within 0.1 eV of the edge, that vertical distance falls to about 0.03 eV."], "on_the_method": {"known_error": "We have no test on magnets or on bands as narrow as its electrons' and holes', whose masses depend strongly on the functional and the U, and whose real carriers often hop as small polarons."}}, "run_times": {"this_property": ["r²SCAN+U single point with band energies, 6 runs (44 atoms, 60 k-points, spin-polarised): from 64 s (bands at 1 k-point) to 13 min (bands at 320 k-points) on 16 vCPUs (AMD EPYC), summing to 35 min.", "BoltzTraP2, band interpolation and Boltzmann transport (44 atoms, 20 bands, 295 irreducible k-points): 6 s on 4 vCPUs (AMD EPYC).", "Together these used 9.4 vCPU-hours."]}}